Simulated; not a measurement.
{"formula": "Cr2Ni5Rh5", "space_group": "C2/m", "property": "Bader charges", "method": {"name": "r²SCAN, with Bader's analysis of the density", "program": "our DFT code", "known_error": "In our tests on over 100 crystals, our DFT code's and VASP's mean charges of an element differed by 0.01 e in the median, and by about 0.3 e at most, in perchlorates, where our DFT code's match a calculation with all the electrons."}, "notes": ["Sites are numbered by element in the order of the structure's list, and are given only where an element's atoms differ by 0.05 e or more.", "A Bader charge is not an oxidation state: in a salt it's usually smaller, and in an alloy it also counts how the atoms share the space.", "Our own script averages the atoms' charges, and gives any maximum of the density on a bond between two like atoms of a non-metal or metalloid to those atoms.", "Electrons between the atoms, as in an electride, count as an atom's unless the density has a maximum there.", "The remaining notes are on the crystal's structure and ground state.", "r²SCAN puts the magnetic metals Cr, Fe and Co too low in energy beside many of their compounds, so one that has been made can seem unstable, most of all where that element is among its competing phases.", "r²SCAN can give a metal moments that are too large, or that the real one lacks, and can choose the wrong order."], "caution": "The crystal's structure or ground state is in some doubt; see the notes after the results.", "values": {"mean_charges_e": {"Cr": 0.89, "Ni": 0.03, "Rh": -0.38}, "charges_of_unlike_sites_e": {"Ni1": -0.08, "Ni2": -0.06, "Ni3": 0.17, "Rh1": -0.19, "Rh2": -0.49, "Rh3": -0.38}, "mean_basin_volumes_Å3": {"Cr": 9.9, "Ni": 10.9, "Rh": 14.9}}, "structure": {"cell": {"a": 11.17, "b": 3.661, "c": 8.188, "beta": 117.12}, "sites": [["Cr", "4i", 0.3418, 0, 0.0054], ["Ni", "2a", 0, 0, 0], ["Ni", "4i", 0.0826, 0, 0.7486], ["Ni", "4i", 0.1647, 0, 0.4993], ["Rh", "2d", 0, 0.5, 0.5], ["Rh", "4i", 0.2503, 0, 0.2432], ["Rh", "4i", 0.4171, 0, 0.7504]], "relaxed_in": "r²SCAN", "starting_structure": "a calculated one from the Alexandria database"}, "ground_state": {"method": "r²SCAN", "program": "our DFT code", "energy_above_hull_meV_per_atom": 86, "magnetic_order": "ferrimagnetic"}, "notes_on_the_results": {"notes": ["The remaining notes are on the crystal's structure and ground state.", "The ground state leaves out spin–orbit coupling, which is strong on Rh, and can change or remove the moments, and with them the order and any gap."]}, "run_times": {"this_property": ["Our DFT code, r²SCAN single point with Bader charges (12 atoms, 784 k-points, spin-polarised): 2.9 min on 16 vCPUs (Intel Xeon)."]}}